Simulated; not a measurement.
{"formula": "Pd3Pt4Cu", "space_group": "C2/m", "property": "relaxed structure and formation energy", "method": {"name": "r²SCAN", "program": "dft", "known_error": "On alloys and other crystals with few anions or none in our tests, it missed measured formation enthalpies by 0.05 eV per atom and volumes by 1.5% on average. Its competing phases and elements may have used any of our builds. Put on one zero, their energies agreed within 0.13 meV per atom in nine of ten, but about one magnetic run in fifty ended in another state."}, "notes": ["A learned potential took the relaxation's first steps, and DFT finished it. No distortion of lower symmetry was looked for, except any that an order of spins or orbitals brings, so the crystal may be unstable against one.", "The values with spin–orbit coupling rest on a further run, with no atom moved. All the others leave it out.", "The hull is built from a list of measured and predicted phases of these elements, in the same method. Most of those were relaxed by a learned potential and then loosely by DFT, which in a few left the potential's cell as it was.", "In our tests the cohesive energies of 22 transition metals missed by 0.4 eV per atom on average, and a compound carries its elements' errors in proportion.", "The states at the Fermi level are averaged over about 0.1 eV.", "A label such as Pd1 counts that element's sites, in the structure's order.", "The formation energy is relative to fcc Pd (ferromagnetic in r²SCAN, unlike the real metal; the moments lower that metal by about 10 meV per Pd atom), fcc Pt and fcc Cu.", "Our list of phases has no other structure of this formula, so none was compared."], "structure": {"cell": {"a": 8.765, "b": 3.862, "c": 7.769, "beta": 116.55}, "sites": [["Pd", "2a", 0, 0, 0], ["Pd", "4i", 0.4969, 0, 0.2569], ["Pt", "4i", 0.2495, 0, 0.3788], ["Pt", "4i", 0.2506, 0, 0.8708], ["Cu", "2c", 0, 0, 0.5]], "relaxed_in": "r²SCAN", "before_relaxation": {"source": "a calculated one from the Alexandria database", "space_group": "C2/m", "cell": {"a": 8.832, "b": 3.922, "c": 7.826, "beta": 116.56}, "sites": [["Pd", "2a", 0, 0, 0], ["Pd", "4i", 0.4973, 0, 0.2568], ["Pt", "4i", 0.2489, 0, 0.3782], ["Pt", "4i", 0.2505, 0, 0.8711], ["Cu", "2c", 0, 0, 0.5]]}}, "values": {"formation_energy_eV_per_atom": -0.071, "energy_above_hull_meV_per_atom": 15, "cohesive_energy_eV_per_atom": 4.94, "band_gap_eV": 0.0, "states_at_fermi_level_per_eV_per_atom": 1.33, "unenhanced_sommerfeld_coefficient_mJ_per_K2_per_mol_of_atoms": 3.13, "density_g_per_cm3": 16.42, "volume_Å3_per_atom": 14.7, "magnetic_order": "none", "formation_energy_with_spin_orbit_eV_per_atom": -0.072, "band_gap_with_spin_orbit_eV": 0.0, "states_at_fermi_level_with_spin_orbit_per_eV_per_atom": 1.26, "dimensions_of_bonding": 3, "is_polar": false, "nearest_neighbours_Å": {"Pd–Cu": 2.69, "Pt–Pt": 2.69, "Pd–Pt": 2.71, "Pt–Cu": 2.73}, "neighbours": {"Pd1": "8 Pt (4 at 2.75, 2 at 2.77 and 2 at 2.79 Å) and 4 Pd at 2.79 Å [cuboctahedron]", "Pd2": "2 Cu at 2.69 Å, 8 Pt at 2.71 to 2.81 Å and 2 Pd at 2.79 Å [cuboctahedron]", "Pt1": "4 Pt (2 at 2.69 and 2 at 2.74 Å), 5 Pd (1 at 2.71, 1 at 2.73 and 3 at 2.77 Å) and 3 Cu (1 at 2.74 and 2 at 2.75 Å) [cuboctahedron]", "Pt2": "1 Cu at 2.73 Å, 4 Pt (2 at 2.74 and 2 at 2.79 Å) and 7 Pd at 2.74 to 2.81 Å [cuboctahedron]", "Cu": "4 Pd at 2.69 Å and 8 Pt (2 at 2.73, 2 at 2.74 and 4 at 2.75 Å) [cuboctahedron]"}, "shortest_distances_of_other_pairs_Å": {"Cu–Cu": 3.86}, "lowest_mixture_of_other_formulas": [{"formula": "Pd2Pt5Cu", "space_group": "I4/mmm", "share_of_atoms": 0.667, "formation_energy_eV_per_atom": -0.095, "structure_is_from": "Alexandria"}, {"formula": "Pd5Pt2Cu", "space_group": "Immm", "share_of_atoms": 0.333, "formation_energy_eV_per_atom": -0.067, "structure_is_by_analogy": true}], "energy_above_that_mixture_meV_per_atom": 15}, "notes_on_the_results": {"notes": ["The relaxed crystal is itself among the listed phases, one from Alexandria.", "No lower state came from starting with parallel or opposed spins."]}, "run_times": {"relaxation_and_ground_state": ["The learned potential PET-MAD, first guess at the structure, which DFT may not use (8 atoms): 16 s on 4 vCPUs (AMD EPYC).", "r²SCAN single point, 18 runs (8 atoms): from 13 s (288 k-points, light settings) to 43 s (288 k-points, spin-polarised, light settings) on 4 vCPUs (AMD EPYC), summing to 7.5 min.", "r²SCAN single point, 5 runs: from 11 s (8 atoms, 810 k-points) to 34 s (16 atoms, 150 k-points, spin-polarised, light settings) on 16 vCPUs, summing to 95 s.", "r²SCAN relaxation (8 atoms, 375 k-points, 5 steps): 12 s on 16 vCPUs (AMD EPYC).", "r²SCAN single point with band energies (8 atoms, 400 k-points, bands at 546 k-points): 17 s on 16 vCPUs (AMD EPYC).", "r²SCAN single point with density of states (8 atoms, 192 k-points, 1,536-point k-mesh for the density of states): 12 s on 16 vCPUs (AMD EPYC).", "r²SCAN+SOC single point with density of states (8 atoms, 192 k-points, 1,536-point k-mesh for the density of states): 44 s on 16 vCPUs (AMD EPYC).", "Together these used 79 vCPU-minutes."]}}